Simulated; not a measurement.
{"formula": "Mn2VI6", "space_group": "C2/m", "property": "band gap", "method": {"name": "HSE06, without phonons or spin–orbit coupling, but for the values that name the coupling", "program": "dft", "known_error": "In our tests on 44 magnetic insulators of 3d metals, HSE06 missed the measured gap, mostly an edge of absorption, by 0.7 eV on average, and was usually too wide."}, "notes": ["Whether the gap is direct is judged in the zone of the magnetic cell, which is twice as large as the crystal's primitive cell and folds its bands.", "Excitations within a partly filled d shell can absorb light far below this gap.", "That is with the moments along c, and is only an estimate, since a magnet's band edges may be other states in the two methods.", "The remaining notes are on the crystal's structure and ground state.", "r²SCAN+U+rVV10 can choose the wrong magnetic order, or give one to a crystal that really has none."], "values": {"band_gap_eV": 3.05, "gap_type": "indirect", "least_direct_gap_eV": 3.11, "band_gap_with_spin_orbit_eV": 3.0, "sizes_of_the_largest_moments_within_atomic_spheres_μB": {"Mn": 4.63, "V": 2.71}}, "structure": {"cell": {"a": 18.102, "b": 4.13, "c": 8.343, "beta": 104.02}, "sites": [["Mn", "4i", 0.3332, 0, 0.667], ["V", "2a", 0, 0, 0], ["I", "4i", 0.1633, 0, 0.0853], ["I", "4i", 0.1675, 0, 0.5802], ["I", "4i", 0.4988, 0, 0.7603]], "relaxed_in": "r²SCAN+U+rVV10 (U = 1.7 eV on Mn and 1 eV on V)", "starting_structure": "a calculated one from the Alexandria database"}, "ground_state": {"method": "r²SCAN+U+rVV10", "program": "dft", "energy_above_hull_meV_per_atom": 0, "band_gap_eV": 2.54, "band_gap_with_spin_orbit_eV": 2.49, "magnetic_order": "antiferromagnetic"}, "notes_on_the_results": {"notes": ["The gap with spin–orbit coupling is HSE06's, less the 0.05 eV that the coupling takes from the gap in r²SCAN+U+rVV10 on this structure."]}, "run_times": {"this_property": ["HSE06 single point with band energies (18 atoms, 24 k-points, bands at 3 k-points, spin-polarised): 67 s on 32 vCPUs (Intel Xeon)."]}}